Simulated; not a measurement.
{"formula": "Ca2H3B5O11", "space_group": "C2", "property": "electric field gradients and quadrupole couplings", "method": {"name": "r²SCAN", "program": "dft", "known_error": "In our tests on 74 crystals, 83 quadrupole couplings of various elements lay typically 10% from the measured ones, and within 25% four times in five, though small ones can be far off."}, "notes": ["The gradients are for atoms at rest. Vzz is the tensor's principal value of largest size. A coupling is the size of eQVzz/h, for the isotope's tabulated quadrupole moment Q (Stone, IAEA, INDC(NDS)-0833, 2021). A site's number counts its element's sites in the structure's order.", "Our tests had no ²H. Where water or a CH₃, NH₃ or NH₄ group turns, a measured coupling is an average, and can be far smaller.", "The remaining notes are on the crystal's structure and ground state.", "The gap in r²SCAN is typically 20 to 30% too narrow, by our tests."], "caution": "Some of these results are doubtful; see the notes after them.", "values": {"sites": {"Ca": {"Vzz_1e21_V_per_m2": -1.91, "asymmetry": 0.46, "isotope": "43Ca", "quadrupole_coupling_size_MHz": 1.88, "highest_NQR_line_MHz": 0.395}, "H1": {"Vzz_1e21_V_per_m2": -0.23, "asymmetry": 0.54, "isotope": "2H", "quadrupole_coupling_size_MHz": 0.016, "highest_NQR_line_MHz": 0.014}, "H2": {"Vzz_1e21_V_per_m2": 4.21, "asymmetry": 0.05, "isotope": "2H", "quadrupole_coupling_size_MHz": 0.291, "highest_NQR_line_MHz": 0.221}, "B1": {"Vzz_1e21_V_per_m2": -0.61, "asymmetry": 0.28, "Vzz_axis": "at 31° to its shortest bond (to O)", "isotope": "11B", "quadrupole_coupling_size_MHz": 0.598, "highest_NQR_line_MHz": 0.303}, "B2": {"Vzz_1e21_V_per_m2": -0.39, "asymmetry": 0.79, "Vzz_axis": "at 30° to its shortest bond (to O)", "isotope": "11B", "quadrupole_coupling_size_MHz": 0.384, "highest_NQR_line_MHz": 0.211}, "B3": {"Vzz_1e21_V_per_m2": 2.56, "asymmetry": 0.13, "Vzz_axis": "at 88° to its shortest bond (to O)", "isotope": "11B", "quadrupole_coupling_size_MHz": 2.51, "highest_NQR_line_MHz": 1.26}, "O1": {"Vzz_1e21_V_per_m2": 8.55, "asymmetry": 0.43, "isotope": "17O", "quadrupole_coupling_size_MHz": 5.3, "highest_NQR_line_MHz": 1.54}, "O2": {"Vzz_1e21_V_per_m2": 8.02, "asymmetry": 0.88, "isotope": "17O", "quadrupole_coupling_size_MHz": 4.96, "highest_NQR_line_MHz": 1.34}, "O3": {"Vzz_1e21_V_per_m2": 11.8, "asymmetry": 0.53, "isotope": "17O", "quadrupole_coupling_size_MHz": 7.28, "highest_NQR_line_MHz": 2.08}, "O4": {"Vzz_1e21_V_per_m2": 7.5, "asymmetry": 0.18, "isotope": "17O", "quadrupole_coupling_size_MHz": 4.64, "highest_NQR_line_MHz": 1.38}, "O5": {"Vzz_1e21_V_per_m2": 7.83, "asymmetry": 0.16, "isotope": "17O", "quadrupole_coupling_size_MHz": 4.85, "highest_NQR_line_MHz": 1.45}, "O6": {"Vzz_1e21_V_per_m2": 7.28, "asymmetry": 0.39, "isotope": "17O", "quadrupole_coupling_size_MHz": 4.5, "highest_NQR_line_MHz": 1.31}}}, "structure": {"cell": {"a": 10.096, "b": 7.736, "c": 6.181, "beta": 126.83}, "sites": [["Ca", "4c", 0.2108, 0, 0.9283], ["H", "2a", 0, 0.7306, 0], ["H", "4c", 0.0027, 0.6964, 0.2802], ["B", "2b", 0, 0.3835, 0.5], ["B", "4c", 0.0708, 0.2081, 0.2514], ["B", "4c", 0.23, 0.4679, 0.4787], ["O", "2a", 0, 0.1169, 0], ["O", "4c", 0.0575, 0.289, 0.7445], ["O", "4c", 0.0782, 0.7278, 0.9075], ["O", "4c", 0.1466, 0.0741, 0.468], ["O", "4c", 0.1436, 0.496, 0.5812], ["O", "4c", 0.1944, 0.3366, 0.3036]], "relaxed_in": "r²SCAN", "starting_structure": "a calculated one from the Open Quantum Materials Database"}, "ground_state": {"method": "r²SCAN", "program": "dft", "energy_above_hull_meV_per_atom": 5, "magnetic_order": "none"}, "notes_on_the_results": {"notes": ["By Löwdin's projections, B1's p orbital along the axis of Vzz holds 0.61 electrons, and the two across it 0.57 each on average; B2's p orbital along the axis of Vzz holds 0.59 electrons, and the two across it 0.59 each on average; B3's p orbital along the axis of Vzz holds 0.53 electrons, and the two across it 0.62 each on average. These counts move charge from anions to cations, so they compare only between sites with like neighbours, and to about 0.03 electron. In our tests an imbalance of under 0.2 electron followed the gradient poorly.", "Where the asymmetry is near 1, Vzz's sign and axis say little."]}, "run_times": {"this_property": ["r²SCAN single point with electric field gradients (21 atoms, 192 k-points): 11 s on 16 vCPUs (AMD EPYC).", "r²SCAN single point (21 atoms, 192 k-points): 15 s on 16 vCPUs (Intel Xeon).", "Together these used 6.9 vCPU-minutes."]}}